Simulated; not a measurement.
{"formula": "Ca2Ta2O7", "space_group": "P2_1", "property": "electric field gradients and quadrupole couplings", "method": {"name": "r²SCAN", "program": "dft", "known_error": "In our tests on 74 crystals, 83 quadrupole couplings of various elements lay typically 10% from the measured ones, and within 25% four times in five, though small ones can be far off."}, "notes": ["The gradients are for atoms at rest. Vzz is the tensor's principal value of largest size. A coupling is the size of eQVzz/h, for the isotope's tabulated quadrupole moment Q (Stone, IAEA, INDC(NDS)-0833, 2021). A site's number counts its element's sites in the structure's order.", "Spin–orbit coupling is left out, which can move the gradients at and beside Ta. In our tests it moved some heavy elements' by next to nothing, and Bi's in Bi₂Se₃ by over half.", "The remaining notes are on the crystal's structure and ground state.", "In a wide-gap oxide of Ti, V, Nb, Ta, Mo or W, the gap in r²SCAN is typically 0 to 15% below the measured edge of absorption, by our tests."], "caution": "Some of these results are doubtful; see the notes after them.", "structure": {"cell": {"a": 7.678, "b": 5.482, "c": 13.49, "beta": 98.25}, "sites": [["Ca", "2a", 0.1392, 0, 0.065], ["Ca", "2a", 0.2278, 0.4384, 0.4096], ["Ca", "2a", 0.2825, 0.9236, 0.6229], ["Ca", "2a", 0.3601, 0.4316, 0.9071], ["Ta", "2a", 0.0302, 0.4347, 0.6124], ["Ta", "2a", 0.079, 0.9432, 0.8214], ["Ta", "2a", 0.414, 0.4481, 0.1771], ["Ta", "2a", 0.4739, 0.9346, 0.3864], ["O", "2a", 0.0172, 0.1272, 0.6824], ["O", "2a", 0.0486, 0.7142, 0.5171], ["O", "2a", 0.0752, 0.211, 0.9056], ["O", "2a", 0.1107, 0.6423, 0.7187], ["O", "2a", 0.1337, 0.7209, 0.9249], ["O", "2a", 0.1737, 0.351, 0.1982], ["O", "2a", 0.2234, 0.0062, 0.3932], ["O", "2a", 0.2712, 0.342, 0.5854], ["O", "2a", 0.3264, 0.017, 0.801], ["O", "2a", 0.3686, 0.7379, 0.1128], ["O", "2a", 0.4128, 0.2416, 0.0653], ["O", "2a", 0.428, 0.6215, 0.3205], ["O", "2a", 0.4608, 0.7135, 0.5185], ["O", "2a", 0.5, 0.1372, 0.2783]], "relaxed_in": "r²SCAN", "starting_structure": "a guess, made by putting other elements into another crystal's structure, and relaxing or resizing it with learned potentials"}, "values": {"sites": {"Ca1": {"Vzz_1e21_V_per_m2": 3.18, "asymmetry": 0.69, "isotope": "43Ca", "quadrupole_coupling_size_MHz": 3.14, "highest_NQR_line_MHz": 0.638}, "Ca2": {"Vzz_1e21_V_per_m2": 2.1, "asymmetry": 0.97, "isotope": "43Ca", "quadrupole_coupling_size_MHz": 2.07, "highest_NQR_line_MHz": 0.4}, "Ca3": {"Vzz_1e21_V_per_m2": 1.24, "asymmetry": 0.82, "isotope": "43Ca", "quadrupole_coupling_size_MHz": 1.22, "highest_NQR_line_MHz": 0.244}, "Ca4": {"Vzz_1e21_V_per_m2": -3.44, "asymmetry": 0.94, "isotope": "43Ca", "quadrupole_coupling_size_MHz": 3.39, "highest_NQR_line_MHz": 0.658}, "Ta1": {"Vzz_1e21_V_per_m2": -14.1, "asymmetry": 0.3, "isotope": "181Ta", "quadrupole_coupling_size_MHz": 1081, "highest_NQR_line_MHz": 229}, "Ta2": {"Vzz_1e21_V_per_m2": 11.2, "asymmetry": 0.41, "isotope": "181Ta", "quadrupole_coupling_size_MHz": 858, "highest_NQR_line_MHz": 181}, "Ta3": {"Vzz_1e21_V_per_m2": -10.5, "asymmetry": 0.67, "isotope": "181Ta", "quadrupole_coupling_size_MHz": 801, "highest_NQR_line_MHz": 164}, "Ta4": {"Vzz_1e21_V_per_m2": -15.4, "asymmetry": 0.38, "isotope": "181Ta", "quadrupole_coupling_size_MHz": 1180, "highest_NQR_line_MHz": 249}, "O1": {"Vzz_1e21_V_per_m2": 1.83, "asymmetry": 0.94, "Vzz_axis": "at 24° to its shortest bond (to Ta)", "isotope": "17O", "quadrupole_coupling_size_MHz": 1.14, "highest_NQR_line_MHz": 0.303}, "O2": {"Vzz_1e21_V_per_m2": 2.39, "asymmetry": 0.8, "Vzz_axis": "at 20° to its shortest bond (to Ta)", "isotope": "17O", "quadrupole_coupling_size_MHz": 1.48, "highest_NQR_line_MHz": 0.404}, "O3": {"Vzz_1e21_V_per_m2": -1.51, "asymmetry": 0.59, "Vzz_axis": "towards a neighbouring Ta", "isotope": "17O", "quadrupole_coupling_size_MHz": 0.936, "highest_NQR_line_MHz": 0.265}, "O4": {"Vzz_1e21_V_per_m2": 1.13, "asymmetry": 0.38, "Vzz_axis": "at 44° to its shortest bond (to Ta)", "isotope": "17O", "quadrupole_coupling_size_MHz": 0.701, "highest_NQR_line_MHz": 0.205}, "O5": {"Vzz_1e21_V_per_m2": 1.96, "asymmetry": 0.92, "Vzz_axis": "at 88° to its shortest bond (to Ta)", "isotope": "17O", "quadrupole_coupling_size_MHz": 1.21, "highest_NQR_line_MHz": 0.324}, "O6": {"Vzz_1e21_V_per_m2": 2.17, "asymmetry": 0.45, "Vzz_axis": "along a", "isotope": "17O", "quadrupole_coupling_size_MHz": 1.35, "highest_NQR_line_MHz": 0.389}, "O7": {"Vzz_1e21_V_per_m2": 2.13, "asymmetry": 0.61, "Vzz_axis": "along a (towards a neighbouring Ta)", "isotope": "17O", "quadrupole_coupling_size_MHz": 1.32, "highest_NQR_line_MHz": 0.373}, "O8": {"Vzz_1e21_V_per_m2": 2.9, "asymmetry": 0.28, "Vzz_axis": "along a", "isotope": "17O", "quadrupole_coupling_size_MHz": 1.8, "highest_NQR_line_MHz": 0.531}, "O9": {"Vzz_1e21_V_per_m2": 2.79, "asymmetry": 0.32, "Vzz_axis": "along a", "isotope": "17O", "quadrupole_coupling_size_MHz": 1.73, "highest_NQR_line_MHz": 0.508}, "O10": {"Vzz_1e21_V_per_m2": -1.79, "asymmetry": 0.96, "Vzz_axis": "towards a neighbouring Ta", "isotope": "17O", "quadrupole_coupling_size_MHz": 1.11, "highest_NQR_line_MHz": 0.295}, "O11": {"Vzz_1e21_V_per_m2": 1.53, "asymmetry": 0.59, "Vzz_axis": "at 83° to its shortest bond (to Ta)", "isotope": "17O", "quadrupole_coupling_size_MHz": 0.947, "highest_NQR_line_MHz": 0.268}, "O12": {"Vzz_1e21_V_per_m2": -2.34, "asymmetry": 0.9, "Vzz_axis": "at 66° to its shortest bond (to Ta)", "isotope": "17O", "quadrupole_coupling_size_MHz": 1.45, "highest_NQR_line_MHz": 0.39}, "O13": {"Vzz_1e21_V_per_m2": 2.47, "asymmetry": 0.74, "Vzz_axis": "at 19° to its shortest bond (to Ta)", "isotope": "17O", "quadrupole_coupling_size_MHz": 1.53, "highest_NQR_line_MHz": 0.422}, "O14": {"Vzz_1e21_V_per_m2": 1.13, "asymmetry": 0.41, "Vzz_axis": "at 44° to its shortest bond (to Ta)", "isotope": "17O", "quadrupole_coupling_size_MHz": 0.7, "highest_NQR_line_MHz": 0.203}}}, "ground_state": {"method": "r²SCAN", "program": "dft", "energy_above_hull_meV_per_atom": 0, "magnetic_order": "none"}, "notes_on_the_results": {"notes": ["By Löwdin's projections, O13's p orbital along the axis of Vzz holds 1.64 electrons, and the two across it 1.70 each on average; O8's p orbital along the axis of Vzz holds 1.61 electrons, and the two across it 1.70 each on average; O9's p orbital along the axis of Vzz holds 1.61 electrons, and the two across it 1.70 each on average. These counts move charge from anions to cations, so they compare only between sites with like neighbours, and to about 0.03 electron. In our tests an imbalance of under 0.2 electron followed the gradient poorly.", "Where the asymmetry is near 1, Vzz's sign and axis say little."]}, "run_times": {"this_property": ["r²SCAN single point with electric field gradients (44 atoms, 80 k-points): 33 s on 16 vCPUs (AMD EPYC).", "r²SCAN single point (44 atoms, 80 k-points): 53 s on 16 vCPUs (AMD EPYC).", "Together these used 23 vCPU-minutes."]}}